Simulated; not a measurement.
{"formula": "RbCeCu2P2", "space_group": "P-3m1", "property": "orbital make-up of the electronic states", "method": {"name": "r²SCAN, with Löwdin's projections of the states", "program": "our DFT code", "known_error": "In our tests on 61 crystals, our DFT code and VASP agreed within 0.05 eV on a centre and 1 point on a share nine times in ten, but another choice of orbitals often changes a share by 10 to 60% of itself, and typically moves a centre by 0.1 eV, or by 0.3 for an early metal's d and 0.7 for a metal's p."}, "notes": ["Our DFT code projects the states on free atoms' orbitals, made orthogonal by Löwdin's method, and our own script averages over energy, so counts and shares are approximate.", "A shell's centre is the mean energy of the middle 80% of its filled states, over all its element's atoms, and its marks are the means around their 10% and 90% points. Its count includes its share of the bonds, so a formally empty shell has one too.", "Energies are from the Fermi level, and states are counted down to −12 eV, or −17 for Rb 4p, Ce 5d and P 3p. A shell may have gaps between its marks, so its centre is a mean and needn't be a level. Weight in a distant band can pull a mark far out, and the centre too.", "Densities of states are of both spins, and are converged to about 5%, except beside narrow peaks and in dips. Those at the Fermi level are averaged over about 0.1 eV, so beside a steep edge they take in its tail.", "The empty d shell of Rb isn't projected on, though those of Ca, Sr and Ba are. So the other atoms' figures take in part of that weight, and can read up to about a fifth higher than they would beside one of those three.", "The rest of the states lies in shells that aren't named, such as most elements' outer s, or in no orbital, as between the atoms. Most metals' empty p shells aren't projected on, so their neighbours' counts and shares take in part of that weight.", "The d shell of Ce is wide enough to take in part of the neighbours' states, so its weight in the filled states and at the Fermi level can be too high.", "These states are calculated without spin–orbit coupling, which would split Ce 4f and Rb 4p.", "The remaining notes are on the crystal's structure and ground state.", "r²SCAN leaves the 4f electron of trivalent Ce at the Fermi level, which can make an insulator a metal. A partly filled 4f shell has several states in r²SCAN, and a calculation can end in one that is up to 0.1 eV per atom above the lowest.", "r²SCAN can give a metal moments that are too large, or that the real one lacks, and can choose the wrong order."], "caution": "The crystal's structure or ground state is in some doubt; see the notes after the results.", "values": {"filled_shells": {"Rb 4p": {"electrons_per_atom": 6.0, "centre_eV": -12.53, "lower_mark_eV": -12.8, "upper_mark_eV": -12.2}, "Ce 5d": {"electrons_per_atom": 2.2, "centre_eV": null, "lower_mark_eV": null, "upper_mark_eV": -1.0}, "Ce 4f": {"electrons_per_atom": 1.2, "centre_eV": -0.38, "lower_mark_eV": -2.4, "upper_mark_eV": 0.0}, "Cu 3d": {"electrons_per_atom": 9.7, "centre_eV": -3.26, "lower_mark_eV": -4.2, "upper_mark_eV": -2.0}, "P 3p": {"electrons_per_atom": 4.2, "centre_eV": -3.01, "lower_mark_eV": -5.1, "upper_mark_eV": -1.2}}, "states_at_the_fermi_level_per_eV_per_atom": null, "mean_states_per_eV_per_atom_in_ranges_from_the_fermi_level": {"−1.5 to 0 eV": 0.49, "−0.3 to 0 eV": 0.6, "0 to 0.3 eV": 0.17, "0 to 1.5 eV": 0.86}, "shares_at_the_fermi_level_percent": {"Ce 4f": 80, "Ce 5d": 8, "P 3p": 5, "Cu 3d": 3, "the rest": 4}, "states_at_the_fermi_level_per_eV_per_atom_of_its_element": null}, "structure": {"cell": {"a": 4.065, "c": 9.187}, "sites": [["Rb", "1a", 0, 0, 0], ["Ce", "1b", 0, 0, 0.5], ["Cu", "2d", "1/3", "2/3", 0.285], ["P", "2d", "1/3", "2/3", 0.705]], "relaxed_in": "r²SCAN", "starting_structure": "a calculated one from the Alexandria database"}, "ground_state": {"method": "r²SCAN", "program": "our DFT code", "energy_above_hull_meV_per_atom": 0, "magnetic_order": "antiferromagnetic", "kind_of_order_is_decided_in_this_method": false}, "notes_on_the_results": {"notes": ["Part of Ce 5d lies far down, among the s bands, which pull its lower mark down to −9.2 eV, and can pull its centre too, which comes out at −3.44 eV, so neither is given as a value.", "No value is given for the states at the Fermi level, since the states vary too steeply with energy there for an average to describe them.", "Within 1.5 eV of the Fermi level the density of states, per eV and atom and averaged over about 0.1 eV, is highest (2.92) at the upper end of that range. Within 1.5 eV of the Fermi level it is lowest (0.087) at −0.40 eV.", "The remaining notes are on the crystal's structure and ground state.", "The magnetic order is undecided, since the lowest states are too close to rank with confidence."]}, "run_times": {"this_property": ["Our DFT code, r²SCAN single point with density of states (12 atoms, 300 k-points, 1,444-point k-mesh for the density of states, spin-polarised): 85 s on 16 vCPUs (Intel Xeon)."]}}